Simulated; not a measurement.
{"formula": "Li2DyNpO6", "space_group": "R-3", "property": "effective masses", "method": {"name": "r²SCAN without spin–orbit coupling or phonons, as the bare bands' conductivity masses, averaged over each edge's carriers at 300 K", "program": "Our DFT code and BoltzTraP2 26.3.1"}, "notes": ["A carrier's mass is the harmonic mean over directions.", "The distance to the next band is the least at one k-point, among the states within 0.1 eV of the edge.", "Real 4f levels, which are left out, can lie within the gap, and then take the place of a band edge.", "Values are capped at 50 mₑ. A heavier mass is only rough, and the interpolation's noise can make it far too light.", "In reality an actinide's 5f bands are much changed by spin–orbit coupling and by correlation, which are left out, so the figures for any edge that is made of them are only a rough guide.", "Coordinates of k are in the reciprocal axes of the conventional cell.", "The remaining notes are on the crystal's structure and ground state.", "Dy is calculated as trivalent, with its 4f electrons held in the core, so their moment and levels are left out. Its PAW file is pslibrary's, regenerated with an added f projector that was set by agreement with VASP.", "Where empty 5f levels set the gap, that in r²SCAN can be far narrower than a hybrid functional's, and we haven't tested it against measurement.", "With spin–orbit coupling a gap in r²SCAN is usually too narrow, so it needn't be nearer the real one than the gap without.", "The ground state's values with spin–orbit coupling are our DFT code's without it, plus the changes that VASP finds in r²SCAN, since our DFT code can't add it with our PAW files that hold 4f electrons in the core."], "caution": "Some of these results are doubtful; see the notes after them.", "structure": {"cell": {"a": 5.308, "c": 15.355}, "sites": [["Li", "6c", 0, 0, 0.2038], ["Dy", "3a", 0, 0, 0], ["Np", "3b", 0, 0, 0.5], ["O", "18f", 0.0082, 0.3613, 0.2391]], "relaxed_in": "r²SCAN", "starting_structure": "a calculated one from the Alexandria database"}, "values": {"electron_mass_mₑ": "over 50", "electron_masses_by_direction_mₑ": {"in the ab plane": "over 50", "along c": "over 50"}, "electron_density_of_states_mass_mₑ": "over 50", "conduction_bottom_at": "zone-boundary point k = (0, 0.5, 1)", "distance_to_the_next_conduction_band_eV": 0.81, "hole_mass_mₑ": 3.3, "hole_masses_by_direction_mₑ": {"in the ab plane": 3.2, "along c": 3.6}, "hole_density_of_states_mass_mₑ": 15, "effective_density_of_valence_states_at_300_K_per_cm3": 1.4e+21, "valence_top_at": "zone-boundary point k = (0, 0.5, 1)", "distance_to_the_next_valence_band_eV": 0.03}, "ground_state": {"method": "r²SCAN", "program": "our DFT code", "energy_above_hull_meV_per_atom": 65, "magnetic_order_without_4f_moments": "none"}, "notes_on_the_results": {"notes": ["Electrons, whose edge lies at the zone-boundary point k = (0, 0.5, 1): 1500 mₑ in the ab plane and 27000 along c, with a harmonic mean of 2200. Their density-of-states mass, with all bands and valleys, is 68 mₑ. At the edge's own wavevector, the next band lies 0.99 eV higher. Among the states within 0.1 eV of the edge, that vertical distance falls to about 0.81 eV.", "HSE06 puts the conduction bottom at zone-boundary point k = (0.5, 0, 0.5), so the electrons' masses may differ from these.", "HSE06 puts the valence top near k = (0.28, −0.07, 0.38), so the holes' masses may differ from these.", "The gap of these bands, 1.42 eV, is well under HSE06's with spin–orbit coupling, 2.79, so their edges may be other states than the real ones, or have other shapes.", "The remaining notes are on the crystal's structure and ground state.", "The ground state's band edges weren't searched for again with spin–orbit coupling, so its gap with that may be too wide."], "on_the_method": {"known_error": "We have no test on bands as narrow as its electrons' and holes', whose masses depend strongly on the functional, and whose real carriers often hop as small polarons."}}, "run_times": {"this_property": ["Our DFT code, r²SCAN single point with band energies, 2 runs (10 atoms, 81 k-points): 7 s (bands at 2 k-points) and 11 s (bands at 78 k-points) on 4 vCPUs (Intel Xeon).", "Our DFT code, r²SCAN single point with band energies, 4 runs (10 atoms, 81 k-points): from 10 s (bands at 265 k-points) to 28 s (bands at 299 k-points) on 16 vCPUs (Intel Xeon), summing to 62 s.", "BoltzTraP2, band interpolation and Boltzmann transport (10 atoms, 4 bands, 606 irreducible k-points): 10 s on 4 vCPUs (AMD EPYC).", "Together these used 18 vCPU-minutes."]}}